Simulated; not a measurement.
{"formula": "La11Ni4Ge6", "space_group": "C2/m", "property": "relaxed structure and formation energy", "method": {"name": "r²SCAN", "program": "dft", "known_error": "On alloys and other crystals with few anions or none in our tests, it missed measured formation enthalpies by 0.05 eV per atom and volumes by 1.5% on average. Its competing phases and elements may have used one too. Put on one zero, their energies agreed within 0.13 meV per atom in nine of ten, but about one magnetic run in fifty ended in another state."}, "notes": ["A learned potential took the relaxation's first steps, and DFT finished it. No distortion of lower symmetry was looked for, except any that an order of spins or orbitals brings, so the crystal may be unstable against one.", "The hull is built from a list of measured and predicted phases of these elements, in the same method. Most of those were relaxed by a learned potential and then loosely by DFT, which in a few left the potential's cell as it was.", "In our tests the cohesive energies of 22 transition metals missed by 0.4 eV per atom on average, and a compound carries its elements' errors in proportion.", "The states at the Fermi level are averaged over about 0.1 eV.", "A label such as La1 counts that element's sites, in the structure's order.", "The formation energy is relative to double hcp La, ferromagnetic fcc Ni and diamond Ge."], "structure": {"cell": {"a": 18.579, "b": 4.392, "c": 14.144, "beta": 105.93}, "sites": [["La", "2a", 0, 0, 0], ["La", "4i", 0.0948, 0, 0.284], ["La", "4i", 0.1448, 0, 0.8518], ["La", "4i", 0.2134, 0, 0.5992], ["La", "4i", 0.3367, 0, 0.9091], ["La", "4i", 0.4539, 0, 0.3774], ["Ni", "4i", 0.0595, 0, 0.475], ["Ni", "4i", 0.2468, 0, 0.05], ["Ge", "4i", 0.261, 0, 0.2339], ["Ge", "4i", 0.3714, 0, 0.5494], ["Ge", "4i", 0.486, 0, 0.1514]], "relaxed_in": "r²SCAN", "before_relaxation": {"source": "a measured one from the Crystallography Open Database", "space_group": "C2/m", "cell": {"a": 18.637, "b": 4.384, "c": 14.191, "beta": 106.13}, "sites": [["La", "2a", 0, 0, 0], ["La", "4i", 0.0957, 0, 0.284], ["La", "4i", 0.1422, 0, 0.8494], ["La", "4i", 0.216, 0, 0.5999], ["La", "4i", 0.3399, 0, 0.9065], ["La", "4i", 0.4515, 0, 0.3738], ["Ni", "4i", 0.0594, 0, 0.4752], ["Ni", "4i", 0.2477, 0, 0.0503], ["Ge", "4i", 0.2614, 0, 0.2345], ["Ge", "4i", 0.3713, 0, 0.549], ["Ge", "4i", 0.4864, 0, 0.1512]]}}, "values": {"formation_energy_eV_per_atom": -0.745, "energy_above_hull_meV_per_atom": 0, "cohesive_energy_eV_per_atom": 4.8, "band_gap_eV": 0.0, "states_at_fermi_level_per_eV_per_atom": 0.52, "unenhanced_sommerfeld_coefficient_mJ_per_K2_per_mol_of_atoms": 1.22, "density_g_per_cm3": 6.58, "volume_Å3_per_atom": 26.42, "magnetic_order": "none", "dimensions_of_bonding": 3, "is_polar": false, "nearest_neighbours_Å": {"Ni–Ni": 2.5, "Ni–Ge": 2.54, "La–Ni": 2.84, "La–Ge": 3.12}, "neighbours": {"La1": "4 Ge at 3.13 Å and 8 La (4 at 3.68, 2 at 3.84 and 2 at 3.92 Å)", "La2": "1 Ni at 2.95 Å, 5 Ge (2 at 3.16, 2 at 3.22 and 1 at 3.35 Å) and 5 La (2 at 3.91, 1 at 3.92 and 2 at 3.98 Å)", "La3": "3 Ni (1 at 2.92 and 2 at 3.04 Å), 4 Ge (2 at 3.24 and 2 at 3.27 Å) and 6 La at 3.43 to 3.97 Å", "La4": "1 Ni at 2.92 Å, 5 Ge (2 at 3.15, 2 at 3.16 and 1 at 3.20 Å) and 2 La at 3.89 Å", "La5": "3 Ni (2 at 2.84 and 1 at 2.93 Å), 4 Ge (2 at 3.19, 1 at 3.62 and 1 at 3.77 Å) and 7 La at 3.43 to 3.98 Å", "La6": "4 Ni (2 at 3.02 and 2 at 3.09 Å), 4 Ge at 3.12 to 3.60 Å and 7 La (1 at 3.42 and 6 at 3.89 to 3.93 Å)", "Ni1": "1 Ni at 2.50 Å, 2 Ge at 2.61 Å and 6 La at 2.92 to 3.09 Å", "Ni2": "1 Ge at 2.54 Å, 2 Ni at 2.63 Å and 6 La at 2.84 to 3.04 Å", "Ge1": "1 Ni at 2.54 Å and 8 La at 3.16 to 3.60 Å", "Ge2": "2 Ni at 2.61 Å (114° apart) and 7 La at 3.12 to 3.21 Å", "Ge3": "9 La at 3.13 to 3.77 Å"}, "lowest_mixture_of_other_formulas": [{"formula": "La2NiGe", "space_group": "Pnma", "share_of_atoms": 0.571, "formation_energy_eV_per_atom": -0.686, "structure_is_by_analogy": true}, {"formula": "La4Ge3", "space_group": "I-43d", "share_of_atoms": 0.333, "formation_energy_eV_per_atom": -0.974, "structure_is_by_analogy": true}, {"formula": "LaNi", "space_group": "Cmcm", "share_of_atoms": 0.095, "formation_energy_eV_per_atom": -0.264, "structure_is_from": "the Materials Project"}], "energy_above_that_mixture_meV_per_atom": -4}, "measured": ["Measured at an unlisted temperature: a = 18.637 Å, b = 4.384 Å, c = 14.191 Å and β = 106.13° (Soviet Physics, Crystallography 31, 184, 1986; COD 1541109). The relaxed volume is 0.4% smaller. In the measured cell, the relaxed fractional coordinates put every atom within 0.08 Å of its measured place.", "Measured: volume 26.52 Å³/atom (diffraction)."], "notes_on_the_results": {"notes": ["No other structure of this formula was found to lie lower.", "The relaxed crystal is itself among the listed phases, one from the Materials Project, and the Materials Project or the COD lists a sample in its space group.", "No lower state came from starting with parallel spins."]}, "run_times": {"relaxation_and_ground_state": ["The learned potential PET-OMat, first guess at the structure, which DFT may not use (21 atoms): 10 s on 4 vCPUs (AMD EPYC).", "r²SCAN single point, 5 runs (21 atoms): from 16 s (60 k-points, light settings) to 49 s (60 k-points, spin-polarised, light settings) on 16 vCPUs (AMD EPYC), summing to 2.5 min.", "r²SCAN relaxation (21 atoms, 80 k-points, 7 steps): 44 s on 16 vCPUs (AMD EPYC).", "r²SCAN single point with band energies (21 atoms, 96 k-points, bands at 131 k-points): 59 s on 16 vCPUs (AMD EPYC).", "Together these used 69 vCPU-minutes."]}}